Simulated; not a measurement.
{"formula": "MgCd4Se5", "space_group": "I-4", "property": "point defect", "of": {"defect": "interstitial Cd"}, "method": {"name": "HSE06 supercell at one k-point, with the atoms held where r²SCAN+rVV10 left them after a search in PBEsol, and corrected for its size", "program": "VASP 6.6.1, with our DFT code for the band gap and the permittivities, and pydefect 0.10.1 for the correction"}, "notes": ["Charges from +2 to 0 were calculated, in a supercell of 50 atoms whose images lie 9.6 Å apart. There, at one mean-value k-point, away from Γ, VASP relaxed seven defect structures with PBEsol, and then, with r²SCAN+rVV10, the best at each charge that the defect held. A relaxation stops, often at its first step in the second functional, once it is predicted to gain under 4 meV more in the first or 8 meV in the second, and that gain is counted. One that runs out of steps may have up to 50 meV left. The size correction (after Kumagai and Oba) uses a static permittivity of 9.0.", "Only its likeliest places were calculated, so a lower one may have been missed. Only the nearest neighbours are listed, so longer bonds may be left out.", "A shallow level's depth isn't the hybrid's own, since the model takes its mass and permittivity from the study in r²SCAN.", "The remaining notes are on the crystal's structure and ground state.", "The gap in r²SCAN+rVV10 is typically 20 to 30% too narrow, by our tests."], "caution": "Some of these results are doubtful; see the notes after them.", "structure": {"cell": {"a": 9.589, "c": 6.065}, "sites": [["Mg", "2a", 0, 0, 0], ["Cd", "8g", 0.1003, 0.2984, 0.5008], ["Se", "2c", 0, 0.5, 0.25], ["Se", "8g", 0.0973, 0.8044, 0.757]], "relaxed_in": "r²SCAN+rVV10", "starting_structure": "a calculated one, made by putting other elements into a structure from the Materials Project or the Crystallography Open Database and relaxing it with the learned potential PET-OMat"}, "values": {"host_band_gap_eV": 1.94, "stable_charges": [2, 1, 0], "further_charges_may_be_stable": true, "transition_levels": [{"charges": "+2/+1", "above_valence_band_eV": 1.84, "below_conduction_band_eV": 0.1, "kind": "shallow donor"}, {"charges": "+1/0", "above_valence_band_eV": 1.92, "below_conduction_band_eV": 0.02, "kind": "shallow donor"}]}, "ground_state": {"method": "r²SCAN+rVV10", "program": "our DFT code", "energy_above_hull_meV_per_atom": 6, "magnetic_order": "none"}, "notes_on_the_results": {"notes": ["VASP then ran HSE06 on three of the defect's structures and on the perfect cell, with the atoms held. Those are the states that were stable in r²SCAN or might become so, and the hybrid hasn't tested any other charge. The valence-band top is the perfect cell's highest level, moved by r²SCAN's step from its k-point to the true top, and the gap of 1.9 eV is HSE06's by our DFT code.", "As the Fermi level rises through the gap, the defect's charge goes from +2 to +1, then 0. (+2/+1) is shallow: no deeper state of its electron was found, and a hydrogen-like model with a calculated band mass of 0.14 free-electron masses binds it by roughly 0.095 eV. (+1/0) is shallow: no deeper state of its electron was found, and a hydrogen-like model with a calculated band mass of 0.14 free-electron masses binds it by roughly 0.024 eV. No negative state was found to be stable in the gap.", "Counting from the valence-band top, the study from r²SCAN+rVV10's energies, in the same gap, has (+2/+1) at 1.72 eV; (+1/0) at 1.86 eV.", "At a charge of +2, it has 4 Se at 2.65 Å, 4 Cd at 3.17 Å and 2 Mg at 3.20 Å.", "No run was made at a negative charge, since the search stops where PBEsol shows no level of the defect's own for more electrons, so such a state isn't ruled out."], "on_the_method": {"known_error": "This sort of defect wasn't checked systematically, but donors' levels deeper than 0.1 eV were 0.3 eV from measured ones on average, and anion vacancies' 0.5 eV."}}, "run_times": {"this_property": ["Our DFT code, r²SCAN single point, 2 runs (10 atoms): 7 s (32 k-points) and 14 s (160 k-points) on 4 vCPUs (AMD EPYC).", "Our DFT code, r²SCAN single point with band energies, 2 runs (10 atoms, 32 k-points): 7 s (bands at 3 k-points) and 23 s (bands at 45 k-points) on 4 vCPUs (AMD EPYC).", "Our DFT code, HSE06 single point (10 atoms, 45 k-points): 44 s on 16 vCPUs (Intel Xeon).", "Our DFT code, r²SCAN single point with band energies (10 atoms, 81 k-points, bands at 4 k-points): 11 s on 4 vCPUs (AMD EPYC).", "Our DFT code, r²SCAN DFPT Γ-point phonons, permittivity and Born charges with their ground state (10 atoms, 48 k-points, 192-point k-mesh for the density and further k-points of its own for the field's response): 6.6 min on 4 vCPUs (Intel Xeon Platinum 8488C).", "pydefect, finite-size charge corrections, 9 runs: 2 to 3 s each on 4 vCPUs, summing to 19 s.", "Its runs, timed or not, include those on the perfect crystal, and the semilocal search for the defect's structures."]}}